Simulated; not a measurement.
{"formula": "Pb2ZrTiO6", "space_group": "R3m", "property": "a dopant's or impurity's charge states, levels and formation energy", "of": {"defect": "Sn on Ti's site"}, "series": ["Guests on Ti's site in Pb2ZrTiO6 (R3m)", "Sn on Ti's site in different crystals"], "results": {"r²SCAN": {"method": {"name": "r²SCAN supercell at one k-point, searched from several starting structures in PBEsol, corrected for its size, and set against HSE06's band edges, with the energies of the states that are stable or nearly so from a larger supercell of 130 atoms", "program": "VASP 6.6.1 for the supercells and the alignment of the band edges, and our DFT code for the host's permittivities, gap in HSE06 and competing phases, with our own scripts for the search, the relaxations and the size correction", "known_error": "As it's run here, against 16 measured levels of s and p elements on a site (12 in Si or Ge), this method was 0.09 eV off on average, or 7% of the gap (34% at worst), where guessing mid-gap is 31% off. That passed our mark. It gave no value for 2 more. The tests of the method as it's run here weren't blind: the calculation, and our rules for which values count, were refined after results on those cases had been seen, though nothing was fitted to them. Localised holes have come out as much as 0.8 eV too deep, which for Zn in Ga₂O₃ was 108% of the measured depth. Formation energies were checked only for 8 interstitial 3d metals in Si, and were 0.43 eV (16%) from measured ones on average, and mostly too low.", "formation_energies": "They are VASP's, all raised by 0.04 eV, which is our DFT code's difference from it on single points at a charge of 0, each with its own elements. That is because VASP's PAW files here are lighter."}, "values": {"host_band_gap_in_HSE06_eV": 3.88, "stable_charges": [1, 0], "transition_levels": [{"charges": "+1/0", "rests_on": "the carrier's orbital in the distorted cell without it, which avoids self-interaction", "above_valence_band_eV": 0.2, "below_conduction_band_eV": 3.68}], "formation_energy_with_fermi_level_at_valence_band_top_eV": {"+1": -0.08, "0": 0.12}, "formation_energy_with_fermi_level_in_mid_gap_eV": 0.12, "growth_for_these_energies": {"favours_the_defect": "most", "chemical_potentials_from_elements_at_0_K_eV": {"Sn": -0.8, "Ti": -5.26}, "in_equilibrium_with": ["the phases into which the crystal would decompose, in its place", "solid PbO from the Materials Project", "solid Pb₂SnO₄ from the Materials Project", "solid PbTiO₃ from the Materials Project"]}, "unpaired_electrons": {"+1": 1, "0": 0}}, "bader_charges": {"method": "Bader's partition of r²SCAN's density in our DFT code, on VASP's structures and spins, in units of e. They are usually much smaller than formal charges.", "by_the_cell's_charge": {"0": {"guest": 2.61, "atom_that_it_replaces": 2.35, "nearest_neighbours": [{"element": "O", "count": 6, "mean_charge": -1.34, "in_the_perfect_crystal": -1.3}]}}}, "second_code": {"method": "Our DFT code repeated the stable states in r²SCAN as single points on VASP's structures and spins, with its own PAW files and its own energies of the elements. It then searched each for a lower electronic state, with the spin free and the atoms held. The structures, the band edges, any change in a larger supercell and any hydrogen-like estimate are taken from the first calculation, so those aren't checked. For a localised carrier only the closed shell at its structure was repeated, since its energy is taken from that.", "levels_above_valence_band": {"(+1/0)": {"VASP_eV": 0.2, "dft_eV": 0.18, "difference_as_percent_of_the_gap": -0.6}}, "formation_energy_from_the_elements_in_mid_gap": {"VASP_eV": 4.55, "dft_eV": 4.59, "difference_as_percent": 0.8}, "search_by_charge": {"0": "It found no state more than 0.05 eV lower."}}}, "HSE06": {"method": {"name": "HSE06 supercell at one k-point, with the atoms relaxed from where r²SCAN left them after a search in PBEsol, and also from where the other hybrid did, and corrected for its size, with r²SCAN's changes of energy in a larger supercell of 130 atoms", "program": "Our DFT code, after the semilocal runs in VASP 6.6.1, with our own scripts for the search, the relaxations and the size correction", "known_error": "As it's run here, against 18 measured levels of s and p elements on a site (13 in Si or Ge), this method was 0.08 eV off on average, or 9% of the gap (36% at worst), and mostly too high, where guessing mid-gap is 32% off. That passed our mark. The tests of the method as it's run here weren't blind: the calculation, and our rules for which values count, were refined after results on those cases had been seen, though nothing was fitted to them. It usually binds a localised hole less deeply than the study in r²SCAN does."}, "values": {"host_band_gap_eV": 3.92, "stable_charges": [0], "transition_levels": []}}, "DD-RSH-CAM": {"method": {"name": "DD-RSH-CAM supercell at one k-point, with the atoms relaxed from where r²SCAN left them after a search in PBEsol, and also from where the other hybrid did, and corrected for its size, with r²SCAN's changes of energy in a larger supercell of 130 atoms", "program": "Our DFT code, after the semilocal runs in VASP 6.6.1, with our own scripts for the search, the relaxations and the size correction", "known_error": "As it's run here, against 16 measured levels of s and p elements on a site (13 in Si or Ge), this method was 0.10 eV off on average, or 10% of the gap (42% at worst), and mostly too high, where guessing mid-gap is 31% off. That passed our mark. It gave no value for 2 more. The tests of the method as it's run here weren't blind: the calculation, and our rules for which values count, were refined after results on those cases had been seen, though nothing was fitted to them. Localised holes have come out over 1 eV too deep, which for Li in MgO is over 150% of the measured depth."}, "values": {"host_band_gap_eV": 4.42, "stable_charges": [1, 0], "transition_levels": [{"charges": "+1/0", "above_valence_band_eV": 0.18, "below_conduction_band_eV": 4.23}], "capture_of_a_carrier": {"charge_before": 1, "captures": "electron", "zero_phonon_line_eV": 4.23, "mean_phonon_energy_meV": 46, "huang_rhys_factor": null, "classical_barrier_to_nonradiative_capture_eV": 3.02, "emission_peak_if_radiative_eV": 3.32, "emission_width_at_300_K_eV": 0.57}}}}, "formation_energy_from_the_elements_in_mid_gap": {"about": "The guest comes from its element at 0 K, and any atom that it replaces returns to its own, so no compound limits their chemical potentials. The Fermi level is in the middle of HSE06's gap, and each method has its own lowest charge there. The elements have r²SCAN's structures and magnetic orders in each method, but for weak moments and moves worth under 0.05 eV, and any change that r²SCAN found in a larger supercell is added in each. Unless it's noted otherwise, the r²SCAN and rev-vdW-DF2 values are VASP's, shifted by our DFT code's difference from it on single points in r²SCAN. The HSE06 value comes from the same code and supercells as its levels, with no dispersion forces. The rev-vdW-DF2 value comes from single points in VASP on r²SCAN's structures and spins, at each charge within 0.5 eV of the lowest in r²SCAN. HSE06's and rev-vdW-DF2's formation energies haven't been checked against measurements. HSE06's value rests on elemental Ti, and a hybrid is poorly suited to a metal with partly filled d bands.", "r²SCAN": {"program": "VASP, shifted towards our DFT code", "charge": 0, "energy_eV": 4.59}, "HSE06": {"program": "our DFT code", "charge": 0, "energy_eV": 4.72, "by_charge_with_fermi_level_at_valence_band_top_eV": {"0": 4.72}}, "rev-vdW-DF2": {"program": "VASP, shifted towards our DFT code", "charge": 0, "energy_eV": 4.46}, "agreement": {"on_the_sign": "they agree", "spread_eV": 0.26, "spread_as_percent_of_the_mean_size": 6}}, "explaining_quantities": {"about": "These are for the first supercell, and the charges that came out stable, except those whose energy is only an estimate. Each functional relaxes from the last one's structure, and stops once it's predicted to gain under 8 meV more (16 in r²SCAN, after its first step), so distances may be a few hundredths of an Å off its own minimum, or still the last one's. One k-point can split bonds that should be equal, by as much as 6% for a soft centre in a narrow gap, and so a splitting of that size doesn't show a real distortion. A guest's move off its site may be false too. Orbitals are Kohn–Sham ones at the supercell's one k-point, which misses the band edges, and count from that functional's own valence-band top with no correction for the cell's charge, so they aren't transition levels. The nearest atoms needn't all be bonded.", "host_band_edges_on_r²SCAN's_structure_with_the_mean_potentials_aligned": {"r²SCAN": {"valence_band_top_eV": 0.0, "conduction_band_bottom_eV": 2.99}, "HSE06": {"valence_band_top_eV": -0.43, "conduction_band_bottom_eV": 3.45}}, "host_static_permittivity_in_r²SCAN_principal_values": [30.0, 177.4, 177.4], "r²SCAN": {"moments_and_shares": "within VASP's atomic spheres", "nearest_atoms_of_the_replaced_atom_Å": {"O": [1.9, 1.9, 1.9, 2.07, 2.07, 2.07]}, "by_charge": {"+1": {"nearest_atoms_Å": {"O": [2.03, 2.04, 2.05, 2.07, 2.08, 2.09]}, "guest_off_its_site_Å": 0.1, "largest_move_of_a_host_atom_Å": 0.44, "percent_of_the_trapped_carrier_on_the_guest": 0}, "0": {"nearest_atoms_Å": {"O": [2.02, 2.03, 2.03, 2.07, 2.07, 2.08]}, "guest_off_its_site_Å": 0.08, "largest_move_of_a_host_atom_Å": 0.27, "the_cell's_moment_μB": 0, "highest_filled_orbital": {"eV": -0.24, "percent_on_the_guest": 0}, "lowest_empty_orbital": {"eV": 3.1, "percent_on_the_guest": 0}}}}, "HSE06": {"moments_and_shares": "Hirshfeld's and Voronoi's, in our DFT code", "nearest_atoms_of_the_replaced_atom_Å": {"O": [1.88, 1.88, 1.89, 2.09, 2.09, 2.09]}, "by_charge": {"0": {"nearest_atoms_Å": {"O": [2.02, 2.02, 2.03, 2.07, 2.08, 2.08]}, "guest_off_its_site_Å": 0.09, "largest_move_of_a_host_atom_Å": 0.16, "the_cell's_moment_μB": 0, "highest_filled_orbital": {"eV": -0.32, "percent_on_the_guest": 0}, "lowest_empty_orbital": {"eV": 4.11, "percent_on_the_guest": 0}}}}, "DD-RSH-CAM": {"moments_and_shares": "Hirshfeld's and Voronoi's, in our DFT code", "nearest_atoms_of_the_replaced_atom_Å": {"O": [1.88, 1.88, 1.88, 2.09, 2.09, 2.1]}, "by_charge": {"+1": {"nearest_atoms_Å": {"O": [2.02, 2.03, 2.04, 2.04, 2.06, 2.1]}, "guest_off_its_site_Å": 0.12, "largest_move_of_a_host_atom_Å": 0.36, "the_cell's_moment_μB": 1, "moment_on_the_guest_μB": 0.0, "highest_filled_orbital": {"eV": -0.25, "percent_on_the_guest": 0}, "lowest_empty_orbital": {"eV": 1.36, "percent_on_the_guest": 0}}, "0": {"nearest_atoms_Å": {"O": [2.02, 2.02, 2.03, 2.07, 2.08, 2.09]}, "guest_off_its_site_Å": 0.09, "largest_move_of_a_host_atom_Å": 0.16, "the_cell's_moment_μB": 0, "highest_filled_orbital": {"eV": -0.32, "percent_on_the_guest": 0}, "lowest_empty_orbital": {"eV": 4.78, "percent_on_the_guest": 0}}}}}, "structure": {"host": {"relaxed_in": "r²SCAN", "relaxed_by": "our DFT code", "cell": {"a": 5.734, "c": 14.243}, "sites": [["Pb", "3a", 0, 0, 0], ["Pb", "3a", 0, 0, 0.4975], ["Zr", "3a", 0, 0, 0.7297], ["Ti", "3a", 0, 0, 0.2297], ["O", "9b", 0.1667, 0.8333, 0.2936], ["O", "9b", 0.1768, 0.8232, 0.7988]], "starting_structure": "a calculated one from the Materials Project"}, "defect_in_r²SCAN": {"supercell_vectors_Å": [[5.734, -6.621, -4.748], [-2.867, 8.276, -4.748], [5.734, 6.621, 4.748]], "the_16_nearest_atoms_from_the_guest_by_charge_Å": {"+1": [["O", -0.25, 1.72, 1.06], ["O", 1.61, -0.66, 1.06], ["O", -1.37, -1.12, 1.03], ["O", 0.32, -1.54, -1.34], ["O", 1.19, 1.05, -1.34], ["O", -1.62, 0.44, -1.26], ["Pb", 0.09, 0.03, -3.36], ["Pb", -2.92, -1.69, -0.78], ["Pb", 2.92, -1.7, -0.88], ["Pb", 0.14, 3.41, -0.94], ["Pb", 0.0, -3.31, 1.54], ["Pb", -2.86, 1.7, 1.53], ["Pb", 2.9, 1.7, 1.52], ["Pb", -0.06, 0.03, 3.88], ["Zr", 0.03, -3.29, -2.3], ["Zr", -2.88, 1.68, -2.29]], "0": [["O", 1.6, -0.68, 1.03], ["O", -0.17, 1.72, 1.05], ["O", -1.38, -1.05, 1.06], ["O", -1.51, 0.59, -1.28], ["O", 0.22, -1.56, -1.34], ["O", 1.23, 1.0, -1.35], ["Pb", 0.08, 0.01, -3.34], ["Pb", -2.9, -1.68, -0.88], ["Pb", 0.16, 3.37, -0.91], ["Pb", 2.96, -1.69, -0.88], ["Pb", -0.08, -3.3, 1.53], ["Pb", -2.84, 1.71, 1.54], ["Pb", 2.9, 1.65, 1.53], ["Pb", -0.07, 0.03, 3.88], ["Zr", -2.86, 1.66, -2.3], ["Zr", 0.01, -3.33, -2.3]]}}}, "notes": {"on all the methods": ["Charges from +2 to −2 were calculated, in a supercell of 60 atoms whose images lie 10.0 Å apart. There, at one mean-value k-point, away from Γ, VASP relaxed 36 defect structures with PBEsol, and then, with r²SCAN, the best at each charge that the defect held. A relaxation stops, often at its first step in the second functional, once it is predicted to gain under 4 meV more in the first or 8 meV in the second (16 after its first step), and that gain is counted. One that runs out of steps may have up to 50 meV left. The size correction (after Kumagai and Oba) uses a static permittivity of 30 to 177 by axis. Of the structures in PBEsol, 12 began from random distortions, at a charge of 0. Where PBEsol left other forms near the best there, the lowest few were relaxed in r²SCAN too. That stage found no clearly lower state that is counted. Since the first supercell's size can decide between close structures, one more of them, at a charge of 0, was relaxed in r²SCAN in a larger one too. No clearly lower state came of that.", "An electron that might trap itself beside it wasn't sought.", "Only the nearest neighbours are listed, so longer bonds may be left out.", "Every value leaves out spin–orbit coupling, which in r²SCAN narrows the host's gap by 0.03 eV (1%).", "The host was relaxed with its symmetry kept. On a coarser k-mesh that both codes took, VASP's gap with the supercell's PAW files differs from our DFT code's in HSE06 by −0.056 eV (−1.4%), and in DD-RSH-CAM by +0.013 eV (+0.3%). The conduction-band bottom is set by our DFT code's gap, so depths below it from VASP's cells would change by as much against VASP's own.", "DD-RSH-CAM's share of exact exchange comes from the electronic permittivity in r²SCAN, and wasn't made self-consistent. Fitted to the screening in the random-phase approximation on r²SCAN's bands, its inverse range is 1.40 Å⁻¹.", "The search can still miss a lower structure. In 91 settled defects of a random sample, twelve further random starting structures at each charge that they held lowered the least energy at some Fermi level by over 0.1 eV in 11, in r²SCAN's first supercell. The median of those falls was 0.4 eV (17% of the gap), and the largest 1.9 eV. Counting unstable charges too, 27 of 424 states fell by over 0.1 eV. This record's values include no such further random structures.", "To scale any error here, 0.1 eV is 2.6% of this crystal's gap in HSE06. The tests and other runs of ours that the methods' notes cite mostly used earlier builds of the programs."], "on r²SCAN": ["Aligned by the mean electrostatic potential, HSE06's valence-band top lies 0.43 eV below r²SCAN's, and its conduction-band bottom 0.46 eV above r²SCAN's, whose gap is 2.99 eV with the supercell's settings. Unless it is said below, a deep level stays put while those edges move, so its depth changes by that edge's shift.", "With r²SCAN, VASP also relaxed the states that are stable or nearly so in a larger supercell, of 130 atoms whose images lie 12.8 Å apart, and corrected them likewise. That changed their energies by −0.02 eV at +1 with the hole trapped and −0.03 eV at 0. The results include those changes, while the structures and the relaxation that follows a capture are the first cell's. Any other charge takes the change of the nearest one that was repeated without a trapped carrier. Counting from the valence-band top, the first cell alone gave (+1/0) at 0.21 eV.", "At the level (+1/0) the hole is localised on and around one Pb (one with 6 O neighbours). Its energy is taken from the orbital that it empties, in the distorted cell with that orbital filled, since r²SCAN would spread it out, and moves with the valence-band top from r²SCAN to HSE06.", "At a charge of 0, it has 6 O at 2.02 to 2.08 Å, where Ti had 6 O at 1.89 to 2.09 Å. At a charge of +1 the defect has the localised hole. 26% of its orbital is on one Pb, with 38% in all on three O nearby. The Pb's 6 bonds to O, of 2.50 to 2.74 Å, shorten by between 0.09 and 0.25 Å.", "These energies put the crystal 31 meV per atom above its competing phases of other formulas, so it is taken as level with them, which narrows the chemical potentials' range or fixes them.", "The following capture's numbers are only for information, and aren't settled, since the carrier is loosely trapped, and in an earlier test in GaN such a one's emission came out 0.8 eV too low, or 23% of its gap. At a charge of +1 the defect can capture an electron from the conduction-band bottom, which frees 3.68 eV. The atoms then move, by 3.7 amu^½ Å in mass-weighted distance, and give 0.80 eV to phonons, so the emission peaks at 2.88 eV. Of that relaxation, 0.24 eV is the correction for the cell's size, mostly for the ions' polarisation beyond it. The motion and its forces are only those within the cell. By the forces that set off that motion, the phonons' mean energy is 46 meV, and so the Huang–Rhys factor is 18. That makes the band 0.45 eV wide at half its height in the cold, and 0.53 eV at 300 K. The two states' parabolas cross 2.6 eV up, which is the classical barrier to capture without light. Any error in HSE06's gap passes into these energies.", "O₂ is taken as no richer than at 1000 K and 1 bar, and all else is at 0 K. With the Fermi level less than 0.08 eV above the valence-band top its energy is below zero, so it would form until it had pushed the Fermi level back.", "At a charge of +1 the hole is no deeper than so loose a carrier can come out too deep, so it may not be localised at all. In GaN, two holes that spread as far over their neighbours as this one still came out about 0.2 eV too deep, or 6% of its gap, in the larger supercell. In such a compound of Pb and Ti, HSE06's gap may be too wide as well as too narrow, and the levels' depths err with it. The edges' error also passes into the formation energies of charged states, and of those with a shallow or localised carrier.", "The chemical potentials rest on energies at 0 K in r²SCAN, by our DFT code, of the elements, the host and any competing phases, each relaxed within its symmetry and searched for lower magnetic states in small cells. Those phases were picked from lists of known and predicted crystals by earlier calculations and learned potentials' estimates, so one may have been missed. Unmeasured cells that seem to be only the host with a little of the guest weren't counted.", "The formation energy depends only on the difference between the two chemical potentials, and other pairs may give the same."], "on HSE06": ["Our DFT code then relaxed the perfect cell and five of the defect's structures in HSE06, on the same lattice. The perfect cell's atoms moved by up to 0.04 Å, which gained 0.07 eV, and the defect's structures were given the same moves beforehand. The valence-band top and the gap of 3.92 eV are HSE06's by our DFT code for the crystal's own cell, whose atoms were relaxed likewise, but on a k-mesh and with its symmetry kept. That widened the gap by 0.04 eV.", "At each structure's end our DFT code searched for a lower electronic state, with the net spin free. The atoms were held in that search, so it can miss a state that is lower only once they have moved. For the states that count it found none more than 0.03 eV lower.", "At a charge of +2 the defect was also relaxed from the structure and spin that it has in DD-RSH-CAM, which gave no clearly lower state that it holds tightly. At a charge of +1 the defect was also relaxed from the structure and spin that it has in DD-RSH-CAM, which gave no clearly lower state that it holds tightly.", "With r²SCAN, VASP also relaxed the states that are stable or nearly so in a larger supercell, of 130 atoms whose images lie 12.8 Å apart, and corrected them likewise. That changed their energies by −0.02 eV at +1 and −0.03 eV at 0. HSE06 wasn't run in that cell, and its energies at those charges are given the same changes. Any other charge takes the change of the nearest one that was repeated without a trapped carrier. Where its own hole is spread and not trapped, that state takes the change of the one without it.", "The defect is neutral at every Fermi level, with no level found in the gap. No positive state was found to be stable in the gap (though the crossing (+1/0) lies only 0.09 eV inside the valence band). No negative state was found to be stable in the gap.", "Counting from the valence-band top, the study from r²SCAN's energies, in HSE06's gap of 3.88 eV on r²SCAN's structure, has (+1/0) at 0.20 eV. That study's energy at a charge of +1 isn't plain r²SCAN's, whose self-interaction tends to spread a carrier. The trapped hole's energy is taken from its orbital, as calculated in the same structure without that carrier.", "At a charge of 0, it has 6 O at 2.02 to 2.08 Å, where Ti had 6 O at 1.87 to 2.11 Å.", "At a charge of +2 it can rearrange, but the best such structure that was found misses being stable by 0.62 eV where it comes nearest: it has 6 O at 1.97 to 2.13 Å, where Ti had 6 O at 1.87 to 2.11 Å, and lies 0.3 Å off the site, and one O atom has moved 1.4 Å off its site, and two O have formed a bond of 1.49 Å.", "The defect's own relaxation in HSE06 gained 0.11 eV at +2, 0.08 eV at +1 and 0.13 eV at 0.", "In such a compound of Pb and Ti, HSE06's gap may be too wide as well as too narrow, and the levels' depths err with it."], "on DD-RSH-CAM": ["Our DFT code then relaxed the perfect cell and four of the defect's structures in DD-RSH-CAM, on the same lattice. The perfect cell's atoms moved by up to 0.06 Å, which gained 0.17 eV, and the defect's structures were given the same moves beforehand. The valence-band top and the gap of 4.42 eV are DD-RSH-CAM's by our DFT code for the crystal's own cell, whose atoms were relaxed likewise, but on a k-mesh and with its symmetry kept. That widened the gap by 0.05 eV. DD-RSH-CAM's share of exact exchange falls from 100% at short range to 16% at long range, which is the inverse of the crystal's electronic permittivity, and is half way between at 0.3 Å. Where a band edge is made of d levels whose shell isn't full, DD-RSH-CAM's gap can be far too wide: by 1 to 3 eV in the monoxides from MnO to NiO (Liu et al., 2020, J. Phys.: Condens. Matter 32, 015502). In our tests it is 0.7 eV too wide in TiO₂, whose shell is empty, and in LiCoO₂, whose cobalt has no moment, it is 6.5 eV where HSE06 gives 4.2.", "At each structure's end our DFT code searched for a lower electronic state, with the net spin free. The atoms were held in that search, so it can miss a state that is lower only once they have moved. For the states that count it found none more than 0.03 eV lower.", "At a charge of +1 the defect was also relaxed from the structure and spin that it has in HSE06, which gave no clearly lower state that it holds tightly.", "With r²SCAN, VASP also relaxed the states that are stable or nearly so in a larger supercell, of 130 atoms whose images lie 12.8 Å apart, and corrected them likewise. That changed their energies by −0.02 eV at +1 and −0.03 eV at 0. DD-RSH-CAM wasn't run in that cell, and its energies at those charges are given the same changes. Any other charge takes the change of the nearest one that was repeated without a trapped carrier. Where its own hole is spread and not trapped, that state takes the change of the one without it.", "As the Fermi level rises through the gap, the defect's charge goes from +1 to 0. (+1/0) lies 0.18 eV above the valence-band top and 4.23 eV below the conduction-band bottom. No negative state was found to be stable in the gap.", "Counting from the valence-band top, the study from r²SCAN's energies, in HSE06's gap of 3.9 eV, has (+1/0) at 0.20 eV. That puts (+1/0) 3.68 eV below HSE06's conduction-band bottom. That study's energy at a charge of +1 isn't plain r²SCAN's, whose self-interaction tends to spread a carrier. The trapped hole's energy is taken from its orbital, as calculated in the same structure without that carrier.", "At a charge of 0, it has 6 O at 2.02 to 2.09 Å, where Ti had 6 O at 1.86 to 2.11 Å. At a charge of +1, with one unpaired electron and 70% of the atoms' spin on two O and one Pb, it has 6 O at 2.02 to 2.10 Å, where Ti had 6 O at 1.86 to 2.11 Å.", "At a charge of +2 it can rearrange, but the best such structure that was found misses being stable by 0.22 eV where it comes nearest: it has 6 O at 1.95 to 2.14 Å, where Ti had 6 O at 1.86 to 2.11 Å, and lies 0.4 Å off the site, and one O atom has moved 1.4 Å off its site, and two O have formed a bond of 1.47 Å.", "The defect's own relaxation in DD-RSH-CAM gained 0.27 eV at +2, 0.32 eV at +1 and 0.26 eV at 0.", "At a charge of +1 the defect can capture an electron from the conduction-band bottom, which frees 4.23 eV. The atoms then move, by 6.2 amu^½ Å in mass-weighted distance, and give 0.91 eV to phonons, so the emission peaks at 3.32 eV. Of that relaxation, 0.17 eV is the correction for the cell's size, mostly for the ions' polarisation beyond it. The motion and its forces are only those within the cell. By the forces that set off that motion, the phonons' mean energy is 46 meV. That makes the band 0.48 eV wide at half its height in the cold, and 0.57 eV at 300 K. The two states' parabolas cross 3.0 eV up, which is the classical barrier to capture without light. Any error in DD-RSH-CAM's gap passes into these energies. Stiff modes rule the phonons' mean energy, and far softer ones the atoms' motion, so that Huang–Rhys factor can't be trusted. This hybrid's light, as it's calculated here, wasn't checked against measurement."]}, "run_times": ["HSE06 single point, with a search for lower states, in our DFT code (60 atoms): 232 s on 8 vCPUs (AMD EPYC).", "HSE06 relaxation, with a search for lower states, in our DFT code, 7 runs (60 atoms): 187 to 3,062 s each on 8 vCPUs (AMD EPYC, Intel Xeon).", "HSE06 band edges of the host in our DFT code (10 atoms): 26 s on 16 vCPUs (AMD EPYC).", "HSE06 relaxation of the host's own cell in our DFT code (10 atoms): 149 s on 8 vCPUs (Intel Xeon).", "HSE06 band edges of the host in our DFT code (10 atoms): 80 s on 8 vCPUs (Intel Xeon).", "DD-RSH-CAM single point, with a search for lower states, in our DFT code, 2 runs (60 atoms): 159 to 562 s each on 8 vCPUs (AMD EPYC).", "DD-RSH-CAM relaxation, with a search for lower states, in our DFT code, 6 runs (60 atoms): 348 to 2,166 s each on 8 vCPUs (AMD EPYC, Intel Xeon).", "DD-RSH-CAM band edges of the host in our DFT code (10 atoms): 46 s on 16 vCPUs (AMD EPYC).", "DD-RSH-CAM relaxation of the host's own cell in our DFT code (10 atoms): 126 s on 8 vCPUs (AMD EPYC).", "DD-RSH-CAM band edges of the host in our DFT code (10 atoms): 94 s on 8 vCPUs (AMD EPYC).", "HSE06 single point of a reference in our DFT code, 2 runs (2 atoms): 22 to 37 s each on 8 vCPUs (AMD EPYC).", "r²SCAN single point, with a search for lower states, in our DFT code, 3 runs (60 atoms): 42 to 53 s each on 8 vCPUs (AMD EPYC, Intel Xeon).", "r²SCAN single point of a reference in our DFT code, 2 runs (2 atoms): 3 to 6 s each on 8 vCPUs (AMD EPYC)."]}